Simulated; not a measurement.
{"formula": "Bi2O3", "space_group": "Pccn", "property": "point defect", "of": {"defect": "O vacancy", "site": ["O", "4c", 0.25, 0.25, 0.4902]}, "method": {"name": "DD-RSH-CAM supercell at one k-point, with the atoms held where r²SCAN left them after a search in PBEsol, and corrected for its size", "program": "VASP 6.6.1, with our DFT code for the band gap and the permittivities, and pydefect 0.10.1 for the correction", "known_error": "Seven anion vacancies' levels were 0.2 eV from measured ones on average."}, "notes": ["Charges from +2 to −2 were calculated, in a supercell of 80 atoms whose images lie 11.2 Å apart. There, at one mean-value k-point, away from Γ, VASP relaxed twelve defect structures with PBEsol, and then, with r²SCAN, the best at each charge that the defect held. A relaxation stops, often at its first step in the second functional, once it is predicted to gain under 4 meV more in the first or 8 meV in the second, and that gain is counted. One that runs out of steps may have up to 50 meV left. The size correction (after Kumagai and Oba) uses a static permittivity of 15 to 63 by axis. Of two sites it is on the one that is lowest at a charge of +2, by 0.00 eV in PBEsol. Its other charges were started only there, and on another site its levels may differ.", "VASP then ran DD-RSH-CAM on six of the defect's structures and on the perfect cell, with the atoms held. Those are the states that were stable in r²SCAN or might become so, and the hybrid hasn't tested any other charge. The valence-band top is the perfect cell's highest level, moved by r²SCAN's step from its k-point to the true top, and the gap of 3.9 eV is DD-RSH-CAM's by our DFT code. These values leave out spin–orbit coupling, which narrows the ground state's gap by 0.09 eV. DD-RSH-CAM's share of exact exchange falls from 100% at short range to 20% at long range, which is the inverse of the crystal's electronic permittivity, and is half way between at 0.4 Å.", "In our tests on nine oxides of Zn, Cd or main-group metals, DD-RSH-CAM's gap was always wider than the measured one, by 0.7 eV on average. So this gap may be too wide, and levels may lie nearer one edge or both than is given."], "caution": "Some of these results are doubtful; see the notes after them.", "structure": {"cell": {"a": 5.118, "b": 12.689, "c": 5.602}, "sites": [["Bi", "8e", 0.0418, 0.1261, 0.1823], ["O", "4c", 0.25, 0.25, 0.4902], ["O", "8e", 0.1256, 0.0575, 0.8343]], "relaxed_in": "r²SCAN", "starting_structure": "a measured one from the Crystallography Open Database"}, "values": {"host_band_gap_eV": 3.95, "stable_charges": [2, 0, -2], "transition_levels": [{"charges": "+2/0", "above_valence_band_eV": 3.08, "below_conduction_band_eV": 0.87}, {"charges": "0/-2", "above_valence_band_eV": 3.75, "below_conduction_band_eV": 0.2}]}, "ground_state": {"method": "r²SCAN", "program": "our DFT code", "energy_above_hull_meV_per_atom": 0, "magnetic_order": "none"}, "notes_on_the_results": {"notes": ["As the Fermi level rises through the gap, the defect's charge goes from +2 to 0, then −2. (+2/0) lies 3.08 eV above the valence-band top and 0.87 eV below the conduction-band bottom. It takes more than one electron at once (negative U), and there the charge +1 lies 0.35 eV higher. (0/−2) lies 3.75 eV above the valence-band top and 0.20 eV below the conduction-band bottom. It takes more than one electron at once (negative U), and there the charge −1 lies 0.11 eV higher.", "Counting from the valence-band top, the study from r²SCAN's energies, in HSE06's gap of 3.3 eV, has (+2/0) at 2.49 eV; (0/−2) at 3.15 eV. That puts (+2/0) 0.78 eV and (0/−2) 0.12 eV below HSE06's conduction-band bottom.", "At a charge of +2, its 4 nearest Bi (at first 2.18 to 2.57 Å away) move by 0.1 to 0.4 Å outwards. At a charge of 0, its 4 nearest Bi (at first 2.18 to 2.57 Å away) move by up to 0.1 Å outwards and 0.3 Å inwards. At a charge of −2, its 4 nearest Bi (at first 2.18 to 2.57 Å away) move by up to 0.1 Å outwards and 0.5 Å inwards.", "At a charge of −2, DD-RSH-CAM leaves a force of 0.9 eV/Å, net of any in the perfect cell, on an atom, so that state might gain up to some tenths of an eV by relaxing.", "That near the conduction-band bottom, and at so high a charge, (0/−2) may not lie in the gap at all, given the error of the correction for the cell's size.", "Another form of this crystal is 3 meV per atom lower, so this one may be unstable to a distortion that this supercell can't hold.", "The remaining notes are on the crystal's structure and ground state.", "Without spin–orbit coupling, a wide gap in r²SCAN of an oxide of Bi is typically within about 10% of the measured edge of absorption."]}, "run_times": {"this_property": ["Our DFT code, r²SCAN DFPT permittivity and Born charges with their ground state (20 atoms, 48 k-points, further k-points of its own for the field's response): 35 s on 16 vCPUs (AMD EPYC).", "Our DFT code, RPA@r²SCAN dielectric matrix at one q-point with its ground state (20 atoms, 2 k-points, 1,518 empty bands, 150 eV screening cutoff): 40 s on 16 vCPUs (AMD EPYC).", "Our DFT code, DD-RSH-CAM single point (20 atoms, 24 k-points): 1.7 min on 16 vCPUs (AMD EPYC).", "Our DFT code, r²SCAN single point (20 atoms, 24 k-points): 14 s on 4 vCPUs (AMD EPYC).", "Our DFT code, HSE06 single point (20 atoms, 24 k-points): 51 s on 16 vCPUs (AMD EPYC).", "Our DFT code, r²SCAN single point with band energies (20 atoms, 64 k-points, bands at 4 k-points): 18 s on 4 vCPUs (AMD EPYC).", "Our DFT code, r²SCAN DFPT Γ-point phonons, permittivity and Born charges with their ground state (20 atoms, 48 k-points, further k-points of its own for the field's response): 1.7 min on 16 vCPUs (AMD EPYC).", "Our DFT code, r²SCAN DFPT Γ-point phonons with their ground state (20 atoms, 168 k-points): 2.4 min on 16 vCPUs (AMD EPYC).", "pydefect, finite-size charge corrections, 24 runs: 2 to 7 s each on 4 vCPUs, summing to 73 s.", "Its runs, timed or not, include those on the perfect crystal, and the semilocal search for the defect's structures."]}}